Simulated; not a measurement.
{"formula": "HgBeSe2", "space_group": "Pna2_1", "property": "phonon spectrum", "method": {"name": "harmonic phonons by finite displacements in r²SCAN", "program": "The DFT code for the forces and phonopy 4.13 for the interpolation, with our own scripts for the force constants and sums", "known_error": "In our tests of r²SCAN on insulators without moments, the highest optical frequency at Γ, without any longitudinal shift, was typically 1.3% from the measured one (91 crystals) and the entropy at 298 K 1.2% (62), with nine in ten within about 6 and 4%, but one soft polar mode was 30% too low."}, "notes": ["The force constants are from frozen waves at 8 distinct wavevectors, on a superlattice that is at least 13 Å across.", "The LO–TO splitting is from Born charges and ε∞ found by perturbation theory with r²SCAN.", "The optical frequencies at Γ are without the shift of the longitudinal modes.", "The sums over the modes are given whether or not the crystal survives to each temperature, and leave out anharmonicity and thermal expansion.", "An instability between the calculated wavevectors could be missed, as could a weak one to a uniform strain.", "The Debye temperature is that of a Debye spectrum with the same mean frequency, and can lie far from the usual one, which rests on the sound waves.", "The dispersion's lines are in the reciprocal axes of the conventional cell, and run from Γ up to the wave that doubles the primitive cell. A point with * is interpolated, which is least sure for the lowest branches, and can make a real mode imaginary. At ζ = 0 the longitudinal modes have their shift for that direction.", "Wavevectors q are in the reciprocal axes of the conventional cell.", "The values leave out spin–orbit coupling.", "The remaining notes are on the crystal's structure and ground state.", "The gap in r²SCAN is typically 20 to 30% too narrow, by our tests.", "With spin–orbit coupling a gap in r²SCAN is usually too narrow, so it needn't be nearer the real one than the gap without."], "structure": {"cell": {"a": 6.797, "b": 8.027, "c": 6.567}, "sites": [["Hg", "4a", 0.0879, 0.1249, 0], ["Be", "4a", 0.0712, 0.6256, 0.0068], ["Se", "4a", 0.0536, 0.5962, 0.6653], ["Se", "4a", 0.1103, 0.1527, 0.5978]], "relaxed_in": "r²SCAN", "starting_structure": "a calculated one from the Alexandria database"}, "values": {"has_imaginary_modes": false, "highest_frequency_cm-1": 511, "optical_frequencies_at_gamma_cm-1": [31, 31, 34, 36, 44, 45, 52, 53, 54, 75, 87, 95, 109, 119, 133, 135, 151, 152, 152, 157, 165, 165, 168, 175, 175, 179, 181, 182, 184, 187, 188, 200, 202, 416, 429, 439, 440, 443, 450, 455, 455, 456, 486, 487, 498], "highest_longitudinal_frequency_at_gamma_cm-1": 511, "frequencies_at_zone_boundary_cm-1": {"q = (1/2, 0, 0)": [28, 28, 30, 30, 38, 38, 43, 43, 50, 50, 53, 53, 103, 103, 107, 107, 118, 118, 143, 143, 154, 154, 158, 158, 165, 165, 167, 167, 178, 178, 181, 181, 189, 189, 202, 202, 421, 421, 442, 442, 450, 450, 459, 459, 472, 472, 507, 507], "q = (0, 1/2, 0)": [29, 29, 32, 32, 42, 42, 44, 44, 52, 52, 61, 61, 95, 95, 104, 104, 114, 114, 147, 147, 149, 149, 162, 162, 165, 165, 178, 178, 182, 182, 184, 184, 189, 189, 201, 201, 424, 424, 431, 431, 445, 445, 456, 456, 464, 464, 508, 508], "q = (0, 0, 1/2)": [30, 30, 30, 30, 35, 35, 41, 41, 51, 51, 57, 57, 94, 94, 105, 105, 130, 130, 147, 147, 154, 154, 160, 160, 164, 164, 172, 172, 174, 174, 178, 178, 189, 189, 201, 201, 424, 424, 433, 433, 459, 459, 475, 475, 484, 484, 492, 492], "q = (1/2, 0, 1/2)": [30, 30, 30, 30, 43, 43, 43, 43, 54, 54, 54, 54, 112, 112, 112, 112, 142, 142, 142, 142, 153, 153, 153, 153, 160, 160, 160, 160, 175, 175, 175, 175, 196, 196, 196, 196, 424, 424, 424, 424, 468, 468, 468, 468, 493, 493, 493, 493], "q = (0, 1/2, 1/2)": [31, 31, 36, 36, 39, 39, 48, 48, 53, 53, 61, 61, 102, 102, 114, 114, 135, 135, 142, 142, 145, 145, 152, 152, 168, 168, 172, 172, 178, 178, 184, 184, 188, 188, 199, 199, 424, 424, 432, 432, 456, 456, 463, 463, 478, 478, 497, 497], "q = (1/2, 1/2, 0)": [32, 32, 35, 35, 40, 40, 46, 46, 52, 52, 59, 59, 101, 101, 108, 108, 134, 134, 139, 139, 149, 149, 155, 155, 159, 159, 169, 169, 184, 184, 187, 187, 189, 189, 198, 198, 419, 419, 442, 442, 449, 449, 454, 454, 468, 468, 503, 503], "q = (1/2, 1/2, 1/2)": [33, 33, 34, 34, 42, 42, 46, 46, 56, 56, 59, 59, 113, 113, 114, 114, 141, 141, 143, 143, 151, 151, 153, 153, 163, 163, 165, 165, 174, 174, 177, 177, 194, 194, 194, 194, 421, 421, 428, 428, 460, 460, 468, 468, 482, 482, 498, 498]}, "dispersion_cm-1": {"(ζ, 0, 0)": {"ζ = 0": [0, 0, 0, 31, 31, 35, 36, 44, 45, 53, 53, 54, 87, 90, 95, 109, 119, 133, 135, 151, 152, 152, 157, 165, 167, 168, 175, 175, 181, 182, 183, 184, 187, 188, 200, 203, 416, 439, 440, 440, 443, 450, 455, 456, 468, 486, 487, 510], "ζ = 1/4*": [20, 21, 31, 31, 35, 38, 41, 42, 44, 52, 52, 53, 91, 94, 99, 110, 115, 131, 137, 150, 151, 153, 160, 163, 166, 167, 167, 173, 176, 178, 184, 187, 188, 189, 200, 203, 415, 432, 443, 443, 446, 450, 456, 459, 467, 480, 497, 510], "ζ = 1/2": [28, 28, 30, 30, 38, 38, 43, 43, 50, 50, 53, 53, 103, 103, 107, 107, 118, 118, 143, 143, 154, 154, 158, 158, 165, 165, 167, 167, 178, 178, 181, 181, 189, 189, 202, 202, 421, 421, 442, 442, 450, 450, 459, 459, 472, 472, 507, 507]}, "(0, ζ, 0)": {"ζ = 0": [0, 0, 0, 31, 31, 34, 36, 44, 46, 53, 53, 54, 75, 87, 109, 110, 119, 133, 135, 151, 152, 155, 157, 165, 165, 169, 175, 175, 179, 181, 182, 185, 187, 188, 200, 203, 416, 429, 439, 440, 443, 450, 455, 456, 459, 486, 498, 511], "ζ = 1/4*": [19, 19, 32, 33, 37, 39, 40, 47, 47, 49, 52, 58, 81, 92, 105, 111, 115, 124, 141, 147, 153, 154, 157, 163, 164, 172, 174, 177, 179, 180, 184, 187, 187, 188, 199, 202, 418, 429, 435, 437, 442, 448, 455, 456, 460, 476, 503, 510], "ζ = 1/2": [29, 29, 32, 32, 42, 42, 44, 44, 52, 52, 61, 61, 95, 95, 104, 104, 114, 114, 147, 147, 149, 149, 162, 162, 165, 165, 178, 178, 182, 182, 184, 184, 189, 189, 201, 201, 424, 424, 431, 431, 445, 445, 456, 456, 464, 464, 508, 508]}, "(0, 0, ζ)": {"ζ = 0": [0, 0, 0, 31, 32, 34, 37, 44, 45, 53, 53, 54, 75, 95, 98, 113, 119, 133, 135, 151, 152, 152, 157, 165, 165, 168, 175, 175, 179, 181, 184, 187, 187, 188, 200, 203, 416, 429, 439, 440, 447, 450, 455, 455, 486, 487, 488, 498], "ζ = 1/4*": [21, 21, 30, 31, 35, 36, 42, 43, 49, 51, 52, 53, 82, 97, 97, 113, 113, 138, 139, 154, 154, 155, 155, 164, 165, 167, 172, 174, 176, 177, 180, 184, 185, 192, 197, 204, 419, 429, 432, 438, 451, 459, 463, 463, 486, 487, 489, 495], "ζ = 1/2": [30, 30, 30, 30, 35, 35, 41, 41, 51, 51, 57, 57, 94, 94, 105, 105, 130, 130, 147, 147, 154, 154, 160, 160, 164, 164, 172, 172, 174, 174, 178, 178, 189, 189, 201, 201, 424, 424, 433, 433, 459, 459, 475, 475, 484, 484, 492, 492]}}, "density_of_states": {"bin_width_cm-1": 40, "percent_of_modes": [11, 14, 9, 16, 23, 2, 0, 0, 0, 0, 8, 11, 6]}, "mean_frequency_cm-1": 203, "mean_frequency_by_element_cm-1": {"Hg": 62, "Be": 439, "Se": 156}, "debye_temperature_of_the_mean_frequency_K": 390, "widest_gap_cm-1": 211, "branch_groups": [{"branches": 12, "range_cm-1": [0, 64], "kinetic_energy_percent": {"Hg": 82, "Se": 17}}, {"branches": 24, "range_cm-1": [75, 204], "kinetic_energy_percent": {"Se": 88}}, {"branches": 12, "range_cm-1": [415, 511], "kinetic_energy_percent": {"Be": 94}}], "zero_point_energy_meV_per_atom": 37.8, "vibrational_free_energy_meV_per_atom": {"50 K": 36, "100 K": 31, "200 K": 9, "298 K": -23, "600 K": -162, "1000 K": -405}, "vibrational_entropy_J_per_K_mol_atoms": {"50 K": 6.6, "100 K": 14.8, "200 K": 26.9, "298 K": 35.4, "600 K": 51.8, "1000 K": 64.3}, "isochoric_heat_capacity_J_per_K_mol_atoms": {"50 K": 8.7, "100 K": 14.7, "200 K": 20.1, "298 K": 22.3, "600 K": 24.2, "1000 K": 24.7}, "isochoric_specific_heat_at_298_K_J_per_g_K": 0.243, "mean_on_site_force_constant_N_per_m": {"Hg": 70, "Be": 106, "Se": 134}, "rms_displacement_along_one_axis_at_298_K_Å": {"Hg": 0.143, "Be": 0.108, "Se": 0.1}, "rms_displacement_along_one_axis_at_0_K_Å": {"Hg": 0.043, "Be": 0.07, "Se": 0.042}, "rms_displacement_by_axis_at_298_K_Å": {"Hg": {"a": 0.148, "b": 0.143, "c": 0.138}, "Be": {"a": 0.109, "b": 0.107, "c": 0.107}, "Se": {"a": 0.103, "b": 0.099, "c": 0.098}}}, "ground_state": {"method": "r²SCAN", "program": "dft", "energy_above_hull_meV_per_atom": 30, "magnetic_order": "none"}, "notes_on_the_results": {"notes": ["The zone's boundary is listed only where a wave doubles the cell. The softest mode there has 79% of its kinetic energy on Hg and 20% on Se. Hg moves furthest."]}, "run_times": {"this_property": ["r²SCAN single point (16 atoms, 64 k-points): 28 s on 4 vCPUs (AMD EPYC).", "r²SCAN single point, 108 runs: from 10 s (16 atoms, 64 k-points) to 35 s (32 atoms, 32 k-points) on 16 vCPUs (AMD EPYC), summing to 44 min.", "r²SCAN DFPT permittivity and Born charges with their ground state (16 atoms, 72 k-points, further k-points of its own for the field's response): 77 s on 16 vCPUs (AMD EPYC).", "phonopy, phonon spectrum and thermal properties from given force constants (16 atoms): 3 s on 4 vCPUs (AMD EPYC).", "phonopy, phonon density of states from given force constants (16 atoms): 2 s on 4 vCPUs (AMD EPYC).", "phonopy, phonon dispersion from given force constants (16 atoms): 2 s on 4 vCPUs (AMD EPYC).", "Together these used 12 vCPU-hours."]}}